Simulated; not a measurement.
{"formula": "SrNi5P2", "space_group": "Immm", "property": "orbital make-up of the electronic states", "method": {"name": "r²SCAN, with Löwdin's projections of the states", "program": "our DFT code", "known_error": "In our tests on 61 crystals, our DFT code and VASP agreed within 0.05 eV on a centre and 1 point on a share nine times in ten, but another choice of orbitals often changes a share by 10 to 60% of itself, and typically moves a centre by 0.1 eV, or by 0.3 for an early metal's d and 0.7 for a metal's p."}, "notes": ["Our DFT code projects the states on free atoms' orbitals, made orthogonal by Löwdin's method, and our own script averages over energy, so counts and shares are approximate.", "A shell's centre is the mean energy of the middle 80% of its filled states, over all its element's atoms, and its marks are the means around their 10% and 90% points. Its count includes its share of the bonds, so a formally empty shell has one too.", "Energies are from the Fermi level, and states are counted down to −12 eV, or −17 for P 3p. A shell may have gaps between its marks, so its centre is a mean and needn't be a level. Weight in a distant band can pull a mark far out, and the centre too.", "Densities of states are of both spins, and are converged to about 5%, except beside narrow peaks and in dips. Those at the Fermi level are averaged over about 0.1 eV, so beside a steep edge they take in its tail.", "The rest of the states lies in shells that aren't named, such as most elements' outer s, or in no orbital, as between the atoms. Most metals' empty p shells aren't projected on, so their neighbours' counts and shares take in part of that weight.", "The empty d shell of Sr is projected on for the shares, and not for the counts.", "The d shell of Sr is wide enough to take in part of the neighbours' states, so its weight at the Fermi level can be too high."], "caution": "The crystal's structure or ground state is in some doubt; see the notes after the results.", "values": {"filled_shells": {"Ni 3d": {"electrons_per_atom": 8.9, "centre_eV": -2.11, "lower_mark_eV": -4.0, "upper_mark_eV": -0.9}, "P 3p": {"electrons_per_atom": 4.0, "centre_eV": -5.25, "lower_mark_eV": -7.0, "upper_mark_eV": -1.7}}, "states_at_the_fermi_level_per_eV_per_atom": 0.67, "mean_states_per_eV_per_atom_in_ranges_from_the_fermi_level": {"−1.5 to 0 eV": 1.25, "−0.3 to 0 eV": 0.7, "0 to 0.3 eV": 0.59, "0 to 1.5 eV": 0.45}, "shares_at_the_fermi_level_percent": {"Ni 3d": 70, "P 3p": 16, "Sr 4d": 5, "the rest": 9}, "states_at_the_fermi_level_per_eV_per_atom_of_its_element": {"Sr 4d": 0.28, "Ni 3d": 0.74, "P 3p": 0.42}}, "structure": {"cell": {"a": 3.676, "b": 6.453, "c": 9.158}, "sites": [["Sr", "2a", 0, 0, 0], ["Ni", "2d", 0.5, 0, 0.5], ["Ni", "8l", 0, 0.1861, 0.3363], ["P", "4j", 0.5, 0, 0.2634]], "relaxed_in": "r²SCAN", "starting_structure": "a calculated one from the Alexandria database"}, "ground_state": {"method": "r²SCAN", "program": "our DFT code", "energy_above_hull_meV_per_atom": 44, "magnetic_order": "ferromagnetic", "kind_of_order_is_decided_in_this_method": false}, "notes_on_the_results": {"notes": ["Within 1.5 eV of the Fermi level the density of states, per eV and atom and averaged over about 0.1 eV, is highest (2.84) at −1.25 eV. It stays above half of that from −2.73 to −1.07 eV, which reaches beyond those 1.5 eV. Within 1.5 eV of the Fermi level it is lowest (0.29) at the upper end of that range.", "The remaining notes are on the crystal's structure and ground state.", "The magnetic order is undecided, since the lowest states are too close to rank with confidence. DFT often gives a metal weak moments that the real one lacks, so this one's may not be real."]}, "run_times": {"this_property": ["Our DFT code, r²SCAN single point with density of states, 2 runs (8 atoms, 11×11×11 k-mesh, 21×21×21 k-mesh for the density of states, spin-polarised): 2.3 min each on 16 vCPUs (AMD EPYC).", "Of these, the runs added for the analysis of the shells (methods run: r²SCAN) used 37 vCPU-minutes.", "Of these, the runs added for the analysis of the Fermi level (methods run: r²SCAN) used 37 vCPU-minutes.", "A calculation may also rest on runs that weren't added for it."]}}